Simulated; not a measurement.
{"formula": "AgCu2AsS4", "space_group": "I-42m", "property": "Raman spectrum", "method": {"name": "harmonic modes at Γ, from force constants, Born charges and Raman tensors by perturbation theory in r²SCAN, with Placzek's formula for a powder's areas at 532 nm and 300 K, off resonance", "program": "The DFT code, with our own scripts for the modes, their symmetries and their areas", "known_error": "In our tests on 40 insulators, half of 110 measured Raman lines were met within 1.4%, and nine in ten within 7%."}, "notes": ["Strongest means of largest area. Widths aren't calculated, and a narrow line may stand taller.", "Only a few kinds of bond are examined in naming a mode's motion, so it may also stretch others.", "Copper's filled 3d levels lie too high in r²SCAN, which often makes the gap far too narrow, so the electrons' response may be several times too large.", "Stability away from Γ wasn't calculated.", "The remaining notes are on the crystal's structure and ground state.", "r²SCAN puts Cu's and Ag's filled d levels too high, so such a compound's gap is typically 0.6 to 1.1 eV too narrow, and can close."], "caution": "Some of these results are doubtful; see the notes after them.", "structure": {"cell": {"a": 5.53, "c": 10.172}, "sites": [["Ag", "2a", 0, 0, 0], ["Cu", "4d", 0, 0.5, 0.25], ["As", "2b", 0, 0, 0.5], ["S", "8i", 0.2265, 0.2265, 0.3661]], "relaxed_in": "r²SCAN", "starting_structure": "a calculated one from the Alexandria database"}, "values": {"lines_allowed_by_symmetry": 14, "strongest_line_cm-1": null, "strongest_line_percent_of_area": null, "strongest_line_efficiency_1e-9_per_cm_per_sr": null, "total_efficiency_1e-9_per_cm_per_sr": null, "lines": [{"frequency_cm-1": 37, "symmetry": "E", "area_percent_of_strongest": null, "kinetic_energy_and_motion": "Ag 49%, Cu 34%, S 17%"}, {"frequency_cm-1": 70, "symmetry": "B2", "area_percent_of_strongest": null, "kinetic_energy_and_motion": "Ag 70%"}, {"frequency_cm-1": 77, "symmetry": "B1", "area_percent_of_strongest": null, "kinetic_energy_and_motion": "Cu 92%"}, {"frequency_cm-1": 103, "symmetry": "E", "area_percent_of_strongest": null, "kinetic_energy_and_motion": "Cu 69%, As 20%"}, {"frequency_cm-1": 143, "symmetry": "E", "area_percent_of_strongest": null, "kinetic_energy_and_motion": "Cu 40%, As 23%, Ag 20%"}, {"frequency_cm-1": 154, "symmetry": "B2", "area_percent_of_strongest": null, "kinetic_energy_and_motion": "Cu 61%, As 20%, S 18%; stretches Cu–S"}, {"frequency_cm-1": 235, "symmetry": "E", "area_percent_of_strongest": null, "kinetic_energy_and_motion": "S 80%; stretches Cu–S"}, {"frequency_cm-1": 238, "symmetry": "B2", "area_percent_of_strongest": null, "kinetic_energy_and_motion": "S 77%, As 17%"}, {"frequency_cm-1": 251, "symmetry": "E", "area_percent_of_strongest": null, "kinetic_energy_and_motion": "S 77%, Cu 18%; stretches Cu–S"}, {"frequency_cm-1": 263, "symmetry": "A1", "area_percent_of_strongest": null, "kinetic_energy_and_motion": "S 100%"}, {"frequency_cm-1": 294, "symmetry": "B1", "area_percent_of_strongest": null, "kinetic_energy_and_motion": "S 92%; stretches Cu–S"}, {"frequency_cm-1": 317, "symmetry": "A1", "area_percent_of_strongest": null, "kinetic_energy_and_motion": "S 100%; stretches As–S"}, {"frequency_cm-1": 340, "symmetry": "E", "area_percent_of_strongest": null, "kinetic_energy_and_motion": "S 70%, As 30%; stretches As–S"}, {"frequency_cm-1": 345, "symmetry": "B2", "area_percent_of_strongest": null, "kinetic_energy_and_motion": "S 69%, As 31%; stretches As–S"}], "optical_modes_by_where_symmetry_allows_them": {"Raman": "2A1 + 2B1", "Raman and infrared": "4B2 + 6E", "neither Raman nor infrared": "A2"}, "mean_electronic_permittivity": 12.05}, "ground_state": {"method": "r²SCAN", "program": "dft", "energy_above_hull_meV_per_atom": 21, "magnetic_order": "none"}, "notes_on_the_results": {"notes": ["In r²SCAN the least direct gap is only 0.41 eV, under our limit of 0.7 eV, below which a response of third order depends strongly on the gap, and may not be converged. So the lines' areas are unsettled, and nothing that rests on them counts as a value.", "Its lines under 50 cm⁻¹ aren't counted among the strongest, in the shares or in the efficiencies. They lie close to the laser's own line, and their areas go nearly as the inverse square of an unsure frequency. As calculated, and in percent of the strongest line above 50 cm⁻¹, the area is 2 at 37 cm⁻¹.", "By the unsettled areas, the line of largest area above 50 cm⁻¹, at 317 cm⁻¹ and of symmetry A1, has an efficiency of 398467 × 10⁻⁹ per cm and steradian, and 71% of the area of all the transverse lines above 50 cm⁻¹. Together, they have 562258 × 10⁻⁹ per cm and steradian.", "In the vibration at 317 cm⁻¹, with the largest move of an atom taken as 0.1 Å, the first-order changes of length include +0.10 Å for As–S (2.23 Å long), −0.04 Å for Cu–S (2.29 Å long) and −0.03 Å for Ag–S (2.54 Å long).", "With a least direct gap of only 0.41 eV in r²SCAN, the Raman strengths are rough, and in our test a gap of 1.2 eV gave ZnO the wrong strongest line. They grow fast as a gap narrows, so any error in the gap shows in them, and a laser of 2.33 eV that is near the real gap, or above it, gives other strengths, by resonance.", "Polar modes are given at their transverse frequencies, with only the Raman area that is scattered within about 15 cm⁻¹ of those. Their longitudinal and oblique waves scatter at other frequencies, up to 357 cm⁻¹, and are left out of the lines, the total and the shares."]}, "run_times": {"this_property": ["r²SCAN DFPT Γ-point phonons, permittivity and Born charges with their ground state (8 atoms, 245 k-points, further k-points of its own for the field's response): 40 s on 16 vCPUs (AMD EPYC).", "r²SCAN DFPT Raman tensors and χ⁽²⁾ with their ground state (8 atoms, 4×4×4 k-mesh, 10×10×10 k-mesh for the density and further k-points of its own for the field's response): 7.9 min on 16 vCPUs (AMD EPYC).", "Together these used 2.3 vCPU-hours."]}}